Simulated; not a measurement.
{"formula": "La9B3C6Br5", "space_group": "Pmmn", "property": "Bader charges", "method": {"name": "r²SCAN, with Bader's analysis of the density", "program": "our DFT code", "known_error": "In our tests on over 100 crystals, our DFT code's and VASP's mean charges of an element differed by 0.01 e in the median, and by about 0.3 e at most, in perchlorates, where our DFT code's match a calculation with all the electrons."}, "notes": ["Sites are numbered by element in the order of the structure's list, and are given only where an element's atoms differ by 0.05 e or more.", "A Bader charge is not an oxidation state: in a salt it's usually smaller, and in an alloy it also counts how the atoms share the space.", "Our own script averages the atoms' charges, and gives any maximum of the density on a bond between two like atoms of a non-metal or metalloid to those atoms.", "Electrons between the atoms, as in an electride, count as an atom's unless the density has a maximum there."], "values": {"mean_charges_e": {"La": 1.57, "B": 1.21, "C": -2.27, "Br": -0.82}, "charges_of_unlike_sites_e": {"La1": 1.64, "La2": 1.48, "La3": 1.62, "La4": 1.52, "La5": 1.62}, "mean_basin_volumes_Å3": {"La": 23.3, "B": 7.9, "C": 18.2, "Br": 34.5}}, "structure": {"origin_choice": 2, "cell": {"a": 3.893, "b": 33.267, "c": 7.961}, "sites": [["La", "2a", 0.25, 0.25, 0.0515], ["La", "4e", 0.25, 0.1946, 0.4542], ["La", "4e", 0.25, 0.5093, 0.695], ["La", "4e", 0.25, 0.5957, 0.4132], ["La", "4e", 0.25, 0.6337, 0.847], ["B", "2b", 0.25, 0.75, 0.7244], ["B", "4e", 0.25, 0.0801, 0.3667], ["C", "4e", 0.25, 0.0434, 0.4726], ["C", "4e", 0.25, 0.1246, 0.3671], ["C", "4e", 0.25, 0.7068, 0.7692], ["Br", "2b", 0.25, 0.75, 0.2824], ["Br", "4e", 0.25, 0.1518, 0.8277], ["Br", "4e", 0.25, 0.5481, 0.074]], "relaxed_in": "r²SCAN", "starting_structure": "a calculated one from the Materials Project"}, "ground_state": {"method": "r²SCAN", "program": "our DFT code", "energy_above_hull_meV_per_atom": 0, "magnetic_order": "none"}, "run_times": {"this_property": ["Our DFT code, r²SCAN single point with Bader charges (46 atoms, 90 k-points): 70 s on 16 vCPUs (AMD EPYC)."]}}